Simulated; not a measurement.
{"fragment": "cyclo[CCCCHCH]", "formula": "C5H2", "face": "RuAl(100)", "about": "Part of a network of reactions for the thermal atomic layer deposition of RuAl on itself. The slab was cut from the crystal at rev-vdW-DF2's lattice (a = 2.993 Å), and is 8.8 Å thick, with its lowest 57% of atoms held and Al outermost. In rev-vdW-DF2 it had the lowest surface energy of 8 endings of 5 low-index faces that aren't polar, each in its smallest cell, at chemical potentials midway between those of the film's equilibria with its two neighbouring solids. In rev-vdW-DF2's tests of this slab with Cl, CO and an adatom, a finer k-mesh than the energies' moved an energy of adsorption by up to 0.02 eV (0.9%), a wider cell (where the site was the same) by 0.02 eV (0.9%), and more held layers by 0.02 eV (1.2%), where the percentages are of those energies' mean size.", "method": "Plane-wave PAW DFT. rev-vdW-DF2 made the structures and vibrations, from starts that learned potentials proposed, and r²SCAN+rVV10, optB88-vdW and RPBE are single points on those structures. optB88-vdW is close kin to rev-vdW-DF2, so their agreement shows little, and RPBE has no dispersion, so it binds large fragments too weakly. A star marks what is adsorbed. Each fragment is alone in its cell on a clean face, where a film that grows is crowded and rough. Energies are electronic, with no zero-point energy unless they say so. The slab is Al48Ru36, with its lowest 48 atoms held, in a cell of 1.07 nm² by 25 Å, with a dipole correction. Its k-mesh is 2×2 shifted for structures and 3×3 for energies, which are extrapolated from a Gaussian smearing of 0.2 eV. Each energy had a search for lower electronic states. rev-vdW-DF2's also tested for a magnet, and the other methods have spin only where it found one. Free molecules and solids were relaxed in rev-vdW-DF2 too, in cells and meshes of their own, and each method has one cutoff for them and the slab. Atoms count as bonded within 1.22 times the sum of their covalent radii plus 0.1 Å, and hollows of different stacking aren't told apart. Wavenumbers are with the slab held still, so by the reduced mass the stretch of a bond to one of its atoms is too low, by up to about half where that atom is much the lighter.", "search": "The learned potential PET-MAD relaxed 112 starts, which were made by docking it at random sites. It then tried 96 changes to the lowest. Another learned potential relaxed 144 more starts. DFT relaxed 4 of the proposed structures.", "known_errors": ["Against 9 binding energies of H, O and small molecules on Ru, Rh and Ir, derived from measurements, the mean absolute error was 0.33 eV (29% of the mean size) in rev-vdW-DF2, 0.49 (43%) in r²SCAN+rVV10, 0.33 (29%) in optB88-vdW and 0.29 (25%) in RPBE. In rev-vdW-DF2, all of them were too strong. RPBE's error is mostly that of NH₃ and two alkanes, which it binds too weakly or not at all. In rev-vdW-DF2, 7 differences between them of over 0.2 eV (0.61 on average) were 25% off, and 100% had the right sign. So rev-vdW-DF2 missed our pass mark (0.2 eV and 25%, with differences under 50% off and 85% right in sign). Trends between faces are barely tested. No measured case had a halogen, a precursor or a large ligand, or was on Mo or a compound.", "A random 75 early fragments were searched again, about three times as hard and from another seed. In rev-vdW-DF2 that found a state over 0.1 eV lower (3% of a mean formation energy) in 6 of them, by at most 0.8 eV. The larger ones among them had had about 50 to 65 starts on PET-MAD, where later ones have 112."], "first_starts_that_became_something_else_on_PET-MAD": {"[C]1[C][CH]2[C][C]12* + H*": 1, "CHCCCCH*": 1}, "formation_energy_eV": {"reaction": "5 CH4(g) → cyclo[CCCCHCH]* + 9 H2(g)", "rev-vdW-DF2": 7.05, "r²SCAN+rVV10": 8.09, "optB88-vdW": 6.93, "RPBE": 8.34, "range": "1.41 eV, 19% of their mean size (1.16 eV without RPBE)", "signs": "agree"}, "in_rev-vdW-DF2": {"bonded": "C to 2 Al and 1 Ru; C to 1 Al (×3); C to 2 Al", "bonds_to_the_slab_Å": {"C1–Al(s)": [2.02, 2.5], "C1–Ru(s)": [2.51], "C2–Al(s)": [1.92], "C3–Al(s)": [2.52], "C5–Al(s)": [2.28], "C7–Al(s)": [1.94, 2.44]}, "own_bonds_Å": {"C1–C2": 1.47, "C2–C3": 1.41, "C3–H4": 1.09, "C3–C5": 1.44, "C5–H6": 1.09, "C1–C7": 1.46, "C5–C7": 1.43}, "bader_charge_e": -2.77, "bader_charges_e": {"C1": -0.81, "C2": -0.72, "C3": -0.17, "H4": 0.01, "C5": -0.33, "H6": 0.02, "C7": -0.77}, "work_function_eV": {"clean": 3.36, "with_it": 4.08}, "d_band_centre_of_the_bonded_atoms_when_clean_eV": -1.24, "largest_move_of_a_slab_atom_Å": 0.24, "poses_and_their_eV_above_it_on_the_structures_mesh": [["C to 2 Al and 1 Ru; C to 1 Al (×3); C to 2 Al", 0.0], ["C to 4 Al and 1 Ru; C to 2 Al (×2)", 0.14]], "structure_Å": "C1 0.00 0.00 1.26; C2 0.39 1.31 1.79; C3 1.60 1.12 2.49; H4 2.18 1.89 2.98; C5 2.00 -0.26 2.38; H6 2.88 -0.71 2.86; C7 1.01 -0.98 1.64; Ru(s) 0.44 0.02 -1.21; Al(s) -0.04 2.25 0.17; Al(s) -1.63 -0.40 0.14; Al(s) 2.48 0.38 0.24; Al(s) 0.89 -2.20 0.14"}, "run_times": ["a search for a fragment's poses with the learned potential PET-MAD (91 atoms): 863 s on 16 vCPUs (AMD EPYC).", "relaxations with a learned potential, and not DFT (91 atoms): 13 s on one shared H100.", "rev-vdW-DF2 relaxation of a slab, 5 runs (84 to 91 atoms): 28 to 175 s each on 16 vCPUs (AMD EPYC, Intel Xeon).", "rev-vdW-DF2 single point on a slab, with a search for lower electronic states, 3 runs (84 to 91 atoms): 19 to 389 s each on 16 vCPUs (AMD EPYC).", "r²SCAN+rVV10 single point on a slab, with a search for lower electronic states, 2 runs (84 to 91 atoms): 89 to 213 s each on 16 vCPUs (AMD EPYC).", "optB88-vdW single point on a slab, with a search for lower electronic states, 2 runs (84 to 91 atoms): 42 to 51 s each on 16 vCPUs (AMD EPYC).", "RPBE single point on a slab, with a search for lower electronic states, 2 runs (84 to 91 atoms): 21 to 39 s each on 16 vCPUs (AMD EPYC).", "rev-vdW-DF2 force constants of an adsorbate by finite differences in the DFT code, 2 runs (91 atoms): 371 to 389 s each on 16 vCPUs (AMD EPYC)."]}